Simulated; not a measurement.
{"formula": "Sc3AgC", "space_group": "R-3c", "property": "orbital make-up of the electronic states", "method": {"name": "r²SCAN, with Löwdin's projections of the states", "program": "our DFT code", "known_error": "In our tests on 61 crystals, our DFT code and VASP agreed within 0.05 eV on a centre and 1 point on a share nine times in ten, but another choice of orbitals often changes a share by 10 to 60% of itself, and typically moves a centre by 0.1 eV, or by 0.3 for an early metal's d and 0.7 for a metal's p."}, "notes": ["Our DFT code projects the states on free atoms' orbitals, made orthogonal by Löwdin's method, and our own script averages over energy, so counts and shares are approximate.", "A shell's centre is the mean energy of the middle 80% of its filled states, over all its element's atoms, and its marks are the means around their 10% and 90% points. Its count includes its share of the bonds, so a formally empty shell has one too.", "Energies are from the Fermi level, and states are counted down to −12 eV, or −17 for Sc 3d and C 2p. A shell may have gaps between its marks, so its centre is a mean and needn't be a level. Weight in a distant band can pull a mark far out, and the centre too.", "Densities of states are of both spins, and are converged to about 5%, except beside narrow peaks and in dips. Those at the Fermi level are averaged over about 0.1 eV, so beside a steep edge they take in its tail.", "The rest of the states lies in shells that aren't named, such as most elements' outer s, or in no orbital, as between the atoms. Most metals' empty p shells aren't projected on, so their neighbours' counts and shares take in part of that weight.", "The d shell of Sc is wide enough to take in part of the neighbours' states, so its weight in the filled states and at the Fermi level can be too high."], "caution": "The crystal's structure or ground state is in some doubt; see the notes after the results.", "structure": {"cell": {"a": 6.354, "c": 15.646}, "sites": [["Sc", "18e", 0.4457, 0, 0.25], ["Ag", "6a", 0, 0, 0.25], ["C", "6b", 0, 0, 0]], "relaxed_in": "r²SCAN", "starting_structure": "a calculated one from the Alexandria database"}, "values": {"filled_shells": {"Sc 3d": {"electrons_per_atom": 1.8, "centre_eV": -1.76, "lower_mark_eV": null, "upper_mark_eV": -0.2}, "Ag 4d": {"electrons_per_atom": 9.7, "centre_eV": -5.05, "lower_mark_eV": -5.2, "upper_mark_eV": -4.8}, "C 2p": {"electrons_per_atom": 3.6, "centre_eV": -2.38, "lower_mark_eV": -3.8, "upper_mark_eV": -1.3}}, "states_at_the_fermi_level_per_eV_per_atom": 0.91, "mean_states_per_eV_per_atom_in_ranges_from_the_fermi_level": {"−1.5 to 0 eV": 0.56, "−0.3 to 0 eV": 0.89, "0 to 0.3 eV": 0.88, "0 to 1.5 eV": 0.69}, "shares_at_the_fermi_level_percent": {"Sc 3d": 77, "C 2p": 2, "Ag 4d": 1, "the rest": 20}, "states_at_the_fermi_level_per_eV_per_atom_of_its_element": {"Sc 3d": 1.17, "Ag 4d": 0.058, "C 2p": 0.11}}, "ground_state": {"method": "r²SCAN", "program": "our DFT code", "energy_above_hull_meV_per_atom": 0, "magnetic_order": "ferromagnetic", "kind_of_order_is_decided_in_this_method": false}, "notes_on_the_results": {"notes": ["Part of Sc 3d lies far down, among the s bands, which pull its lower mark down to −5.7 eV, so that isn't given as a value.", "Within 1.5 eV of the Fermi level the density of states, per eV and atom and averaged over about 0.1 eV, is highest (1.27) at +1.45 eV. Within 1.5 eV of the Fermi level it is lowest (0.20) at +0.65 eV.", "The remaining notes are on the crystal's structure and ground state.", "The magnetic order is undecided, since the lowest states are too close to rank with confidence. DFT often gives a metal weak moments that the real one lacks, so this one's may not be real."]}, "run_times": {"this_property": ["Our DFT code, r²SCAN single point with density of states (10 atoms, 7×7×7 k-mesh, 13×13×13 k-mesh for the density of states, spin-polarised): 28 s on 16 vCPUs (AMD EPYC)."]}}